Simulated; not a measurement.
{"formula": "BaSi(PO4)2", "space_group": "C2/m", "property": "point defect", "of": {"defect": "Ba vacancy"}, "method": {"name": "r²SCAN supercell at one k-point, searched from several starting structures in PBEsol, corrected for its size, and set against HSE06's band edges", "program": "VASP 6.6.1, with our DFT code for the band edges and the permittivity, and pydefect 0.10.1 for the correction", "known_error": "This sort of defect wasn't checked systematically, but donors' levels deeper than 0.1 eV were 0.4 eV from measured ones on average, and anion vacancies' 0.6 eV, and localised holes were up to 0.8 eV too deep; formation energies were 0.5 eV off for Schottky and Frenkel pairs, nearly all in halides, and a like calculation of neutral oxygen vacancies was 0.8 eV off."}, "notes": ["Charges from +2 to −2 were calculated, in a supercell of 96 atoms whose images lie 10.5 Å apart. There, at one mean-value k-point, away from Γ, VASP relaxed 32 defect structures with PBEsol, and then, with r²SCAN, the best at each charge that the defect held. A relaxation stops, often at its first step in the second functional, once it is predicted to gain under 4 meV more in the first or 8 meV in the second, and that gain is counted. One that runs out of steps may have up to 50 meV left. The size correction (after Kumagai and Oba) uses a static permittivity of 7.1 to 9.3 by axis.", "Each charge's spin was chosen at a k-point that splits degenerate levels, and in PBEsol unless another came close there, so a higher one may be the true one. Only the nearest neighbours are listed, so longer bonds may be left out. HSE06 often makes so wide a gap too narrow, by a few tenths of an eV or, in the widest, by over 2 eV, so levels may lie further from one edge or both than is given, and one just inside the true gap may be missed. The edges' error also passes into the formation energies of charged states, and of those with a shallow or localised carrier.", "The remaining notes are on the crystal's structure and ground state.", "The gap in r²SCAN is typically 20 to 30% too narrow, by our tests."], "caution": "Some of these results are doubtful; see the notes after them.", "structure": {"cell": {"a": 7.902, "b": 4.974, "c": 7.658, "beta": 94.73}, "sites": [["Ba", "2a", 0, 0, 0], ["Si", "2c", 0, 0, 0.5], ["P", "4i", 0.3658, 0, 0.6909], ["O", "4i", 0.2171, 0, 0.5524], ["O", "4i", 0.3203, 0, 0.8793], ["O", "8j", 0.0233, 0.2478, 0.3348]], "relaxed_in": "r²SCAN", "starting_structure": "a calculated one from the Open Quantum Materials Database"}, "values": {"host_band_gap_eV": 7.39, "stable_charges": null, "transition_levels": [{"charges": "0/-1", "above_valence_band_eV": null, "below_conduction_band_eV": null}, {"charges": "-1/-2", "above_valence_band_eV": 1.88, "below_conduction_band_eV": 5.52, "kind": "hole localised at the defect"}], "formation_energy_with_fermi_level_at_valence_band_top_eV": {"+2": null, "0": null, "-1": 4.83, "-2": 6.71}, "formation_energy_with_fermi_level_in_mid_gap_eV": -0.68, "growth_for_these_energies": {"favours_the_defect": "most", "chemical_potentials_from_elements_at_0_K_eV": {"Ba": -7.78}, "in_equilibrium_with": ["O₂ gas at 1000 K and 1 bar", "solid SiP₂O₇ from the Materials Project"]}, "opposite_growth": {"chemical_potentials_from_elements_at_0_K_eV": {"Ba": -4.99}, "in_equilibrium_with": ["elemental P", "solid SiO₂ from the Materials Project", "solid Ba₂P₂O₇ from the Materials Project"], "adds_to_formation_energy_eV": 2.79}, "unpaired_electrons": {"-1": 1, "-2": 0}, "capture_of_a_carrier": {"charge_before": -1, "captures": "electron", "zero_phonon_line_eV": 5.52, "relaxation_energy_eV": 1.38, "mean_phonon_energy_meV": 88, "huang_rhys_factor": 15.8, "classical_barrier_to_nonradiative_capture_eV": 3.08, "emission_peak_if_radiative_eV": 4.13, "emission_width_at_300_K_eV": 0.85}}, "ground_state": {"method": "r²SCAN", "program": "our DFT code", "energy_above_hull_meV_per_atom": 0, "magnetic_order": "none"}, "notes_on_the_results": {"notes": ["Aligned by the mean electrostatic potential, HSE06's valence-band top lies 0.87 eV below r²SCAN's, and its conduction-band bottom 0.32 eV above r²SCAN's, whose gap is 6.20 eV with the supercell's settings. Unless it is said below, a deep level stays put while those edges move, so its depth changes by that edge's shift.", "At the level (−1/−2) the hole is localised on a single O (one with 2 Ba and 1 P neighbours). Its energy is taken from the orbital that it empties, in the distorted cell with that orbital filled, since r²SCAN would spread it out, and moves with the valence-band top from r²SCAN to HSE06.", "At a charge of −2, its 10 nearest O (at first 2.77 to 2.97 Å away) move by up to 0.2 Å outwards. At a charge of +2, with two unpaired electrons and 100% of the atoms' spin on two O, one O atom nearby moves 1.9 Å towards the site, and then has 1 O at 1.23 Å, while 3 other O atoms move 1.7 to 1.9 Å. At a charge of −1 the defect has the localised hole. 72% of its orbital is on one O, with 21% in all on two more O nearby. The first O's bond to P, of 1.50 Å, lengthens by 0.07 Å, and its 2 bonds to Ba, of 2.67 to 2.82 Å, lengthen by between 0.22 and 0.29 Å. The O moves 0.20 Å relative to those neighbours.", "At a charge of 0 it or the atoms near it can rearrange, but the best such structure that was found misses being stable by 0.71 eV where it comes nearest: one O atom nearby moves 2.0 Å, and then has 1 O at 1.49 Å and 1 P at 1.67 Å, while one other O atom moves 2.0 Å towards the site.", "At a charge of −1 the defect can capture an electron from the conduction-band bottom, which frees 5.52 eV. The atoms then move, by 3.5 amu^½ Å in mass-weighted distance, and give 1.38 eV to phonons, so the emission peaks at 4.13 eV. Of that relaxation, 0.40 eV is the correction for the cell's size, mostly for the ions' polarisation beyond it. The motion and its forces are only those within the cell. By the forces that set off that motion, the phonons' mean energy is 88 meV, and so the Huang–Rhys factor is 16. That makes the band 0.82 eV wide at half its height in the cold, and 0.85 eV at 300 K. The two states' parabolas cross 3.1 eV up, which is the classical barrier to capture without light. Any error in HSE06's gap passes into these energies. Stiff modes rule the phonons' mean energy, so the Huang–Rhys factor is a lower bound. In our tests in GaN, this method's emission peaks were 0.15 to 0.9 eV too low.", "At a charge of +2 at least one starting structure didn't settle, or rearranged the whole cell, and is left out. At a charge of 0 or above, the vacancy's holes can bond the anions around it in many ways. So further starting structures brought those anions together, or moved one towards the empty site. The most promising new structures, if any, were also relaxed in r²SCAN, and count where it finds them clearly lower. A still lower one isn't ruled out.", "Where this defect's charge is +2, an atom has left its site, or a carrier lies some way off, so the defect has no clear centre. The size correction's point charge is then put at whichever of several places, among the defect's parts, makes the correction largest. One point charge describes so extended a defect only roughly, so that energy and its levels are less sure.", "A state at a charge of +1 isn't counted, since this method can't put a further, loosely held hole on the same footing as the trapped first one.", "By this method a hole also traps itself in the perfect crystal, by 0.62 eV, so no more than the rest of its depth binds it to the defect. Whether a charge more positive than 0 is stable isn't known, since that turns on an energy that this method can't give.", "These numbers aren't settled, and are only for information. The charges that came out stable are +2, −1 and −2. With the Fermi level at the valence-band top, the formation energy came out at 4.58 eV or less at a charge of 0. A bound isn't a run's energy, but that of the next charge with a weakly bound carrier added.", "O₂ is taken as no richer than at 1000 K and 1 bar, and all else is at 0 K. With the Fermi level less than 4.04 eV below the conduction-band bottom its energy is below zero, so it would form until it had pushed the Fermi level back.", "At one or more charges, the potentials at the distant atoms, on which the correction for the supercell's size is aligned, disagree among themselves. So that correction is unusually uncertain there, and the values that it's likeliest to spoil aren't given."]}, "run_times": {"this_property": ["Our DFT code, r²SCAN single point (12 atoms, 64 k-points): 7 s on 4 vCPUs (AMD EPYC).", "Our DFT code, HSE06 single point with band energies (12 atoms, 36 k-points, bands at 2 k-points): 30 s on 16 vCPUs (AMD EPYC).", "Our DFT code, r²SCAN single point with band energies (12 atoms, 147 k-points, bands at 4 k-points): 12 s on 4 vCPUs (AMD EPYC).", "Our DFT code, r²SCAN DFPT Γ-point phonons, permittivity and Born charges with their ground state (12 atoms, 64 k-points, further k-points of its own for the field's response): 18 s on 16 vCPUs (AMD EPYC).", "pydefect, finite-size charge corrections, 31 runs: 2 to 4 s each on 4 vCPUs, summing to 81 s.", "Its runs, timed or not, include those on the perfect crystal, and any on an element, but not those behind its hull of competing phases."]}}